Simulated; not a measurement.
{"formula": "Ba4LaRu3O12", "space_group": "C2/m", "property": "effective masses", "method": {"name": "r²SCAN without spin–orbit coupling or phonons, as the bare bands' conductivity masses, averaged over each edge's carriers at 300 K", "program": "The DFT code and BoltzTraP2 26.3.1", "known_error": "We have no test on magnets or on bands as narrow as its electrons' and holes', whose masses depend strongly on the functional, and whose real carriers often hop as small polarons."}, "notes": ["A carrier's mass is the harmonic mean over directions.", "The distance to the next band is the least at one k-point, among the states within 0.1 eV of the edge.", "The moments are held in their order, which a real crystal may have lost at 300 K. Another order, even of nearly the same energy, can halve or double a heavy mass.", "Values are capped at 50 mₑ. A heavier mass is only rough, and the interpolation's noise can make it far too light.", "The remaining notes are on the crystal's structure and ground state.", "r²SCAN can choose the wrong magnetic order, or give one to a crystal that really has none."], "caution": "Some of these results are doubtful; see the notes after them.", "values": {"electron_mass_mₑ": 4.3, "electron_masses_by_direction_mₑ": {"along b": 1.7, "at 8° from c": 9.4, "at 8° from the normal to the bc plane": 40}, "electron_density_of_states_mass_mₑ": 4.7, "effective_density_of_conduction_states_at_300_K_per_cm3": 2.6e+20, "distance_to_the_next_conduction_band_of_its_spin_eV": 0.04, "hole_mass_mₑ": 13, "hole_masses_by_direction_mₑ": {"along b": 4.3, "at 6° from a": "over 50", "at 6° from the normal to the ab plane": "over 50"}, "hole_density_of_states_mass_mₑ": 10, "effective_density_of_valence_states_at_300_K_per_cm3": 8.1e+20, "distance_to_the_next_valence_band_of_its_spin_eV": 0.26}, "structure": {"cell": {"a": 10.269, "b": 5.965, "c": 10.655, "beta": 111.03}, "sites": [["Ba", "4i", 0.1314, 0, 0.3952], ["Ba", "4i", 0.2716, 0, 0.837], ["La", "2a", 0, 0, 0], ["Ru", "2d", 0, 0.5, 0.5], ["Ru", "4i", 0.4276, 0, 0.2462], ["O", "4i", 0.2438, 0, 0.1132], ["O", "4i", 0.3773, 0, 0.6069], ["O", "8j", 0.0113, 0.2668, 0.8435], ["O", "8j", 0.1183, 0.2689, 0.6342]], "relaxed_in": "r²SCAN", "starting_structure": "a calculated one from the Materials Project"}, "ground_state": {"method": "r²SCAN", "program": "dft", "energy_above_hull_meV_per_atom": 3, "magnetic_order": "antiferromagnetic"}, "notes_on_the_results": {"notes": ["Holes: 4.31 mₑ along b, 980 at 6° from a and 4200 at 6° from the normal to the ab plane, with a harmonic mean of 12.9. Their density-of-states mass, with all bands and valleys, is 10.2 mₑ. At the edge's own wavevector, the next band of its spin lies 0.30 eV lower. Among the states within 0.1 eV of the edge, that vertical distance falls to about 0.26 eV.", "The gap of these bands, 0.40 eV, is well under HSE06's, 1.54, but HSE06 can overstate the gaps of such compounds, so either may be the nearer.", "The real crystal may be a metal, without these band edges.", "The magnetic cell is twice as large as the crystal's primitive cell. That folds the bands, so the next band can be the same one, brought from another wavevector.", "The remaining notes are on the crystal's structure and ground state.", "In its magnetic order, a distortion shifts atoms by up to 0.02 Å, which is averaged out in the structure that is given.", "Without a U, the gap in r²SCAN of a compound with moments on an open d shell can be several times too narrow.", "The ground state leaves out spin–orbit coupling, which is strong on Ru, and can change or remove the moments, and with them the order and any gap."]}, "run_times": {"this_property": ["r²SCAN single point with band energies, 6 runs (40 atoms, 80 k-points, spin-polarised): from 63 s (bands at 1 k-point) to 6.5 min (bands at 320 k-points) on 16 vCPUs (AMD EPYC), summing to 24 min.", "BoltzTraP2, band interpolation and Boltzmann transport (40 atoms, 18 bands, 383 irreducible k-points): 6 s on 4 vCPUs (AMD EPYC).", "Together these used 6.5 vCPU-hours."]}}